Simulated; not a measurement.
{"formula": "Sn3AsSCl", "space_group": "P2_1/m", "property": "orbital make-up of the electronic states", "method": {"name": "r²SCAN+rVV10, with Löwdin's projections of the states", "program": "our DFT code", "known_error": "In our tests on 61 crystals, our DFT code and VASP agreed within 0.05 eV on a centre and 1 point on a share nine times in ten, but another choice of orbitals often changes a share by 10 to 60% of itself, and typically moves a centre by 0.1 eV, or by 0.3 for an early metal's d and 0.7 for a metal's p."}, "notes": ["Our DFT code projects the states on free atoms' orbitals, made orthogonal by Löwdin's method, and our own script averages over energy, so counts and shares are approximate.", "A shell's centre is the mean energy of the middle 80% of its filled states, over all its element's atoms, and its marks are the means around their 10% and 90% points. Its count includes its share of the bonds, so a formally empty shell has one too.", "Energies are from the Fermi level, and states are counted down to −17 eV. A shell may have gaps between its marks, so its centre is a mean and needn't be a level. Weight in a distant band can pull a mark far out, and the centre too.", "Densities of states are of both spins, and are converged to about 5%, except beside narrow peaks and in dips. Those at the Fermi level are averaged over about 0.1 eV, so beside a steep edge they take in its tail.", "The rest of the states lies in shells that aren't named, such as most elements' outer s, or in no orbital, as between the atoms.", "These states are calculated without spin–orbit coupling, which would split Sn 5p."], "caution": "The crystal's structure or ground state is in some doubt; see the notes after the results.", "values": {"filled_shells": {"Sn 5s": {"electrons_per_atom": 1.8, "centre_eV": -6.71, "lower_mark_eV": -10.2, "upper_mark_eV": -1.9}, "Sn 5p": {"electrons_per_atom": 1.8, "centre_eV": null, "lower_mark_eV": null, "upper_mark_eV": -1.7}, "As 4s": {"electrons_per_atom": 1.6, "centre_eV": -11.34, "lower_mark_eV": -12.8, "upper_mark_eV": -6.2}, "As 4p": {"electrons_per_atom": 3.7, "centre_eV": -3.57, "lower_mark_eV": null, "upper_mark_eV": -1.4}, "S 3p": {"electrons_per_atom": 4.6, "centre_eV": -4.16, "lower_mark_eV": -7.6, "upper_mark_eV": -2.1}, "Cl 3p": {"electrons_per_atom": 5.4, "centre_eV": -4.61, "lower_mark_eV": -6.3, "upper_mark_eV": -2.8}}, "states_at_the_fermi_level_per_eV_per_atom": 0.006, "mean_states_per_eV_per_atom_in_ranges_from_the_fermi_level": {"−1.5 to 0 eV": 0.15, "−0.3 to 0 eV": 0.007, "0 to 0.3 eV": 0.072, "0 to 1.5 eV": 0.4}, "shares_at_the_fermi_level_percent": {"Sn 5p": 58, "Sn 5s": 14, "As 4p": 8, "S 3p": 7, "As 4s": 5, "Cl 3p": 1, "the rest": 7}, "states_at_the_fermi_level_per_eV_per_atom_of_its_element": {"Sn 5s": 0.002, "Sn 5p": 0.007, "As 4s": 0.002, "As 4p": 0.003, "S 3p": 0.002, "Cl 3p": 0.0}}, "structure": {"cell": {"a": 8.516, "b": 4.156, "c": 8.958, "beta": 97.77}, "sites": [["Sn", "2e", 0.0175, 0.25, 0.3664], ["Sn", "2e", 0.2177, 0.25, 0.0107], ["Sn", "2e", 0.5645, 0.25, 0.6964], ["As", "2e", 0.9374, 0.25, 0.8273], ["S", "2e", 0.333, 0.25, 0.4563], ["Cl", "2e", 0.6865, 0.25, 0.1893]], "relaxed_in": "r²SCAN+rVV10", "starting_structure": "a calculated one from the Alexandria database"}, "ground_state": {"method": "r²SCAN+rVV10", "program": "our DFT code", "energy_above_hull_meV_per_atom": 58, "magnetic_order": "none"}, "notes_on_the_results": {"notes": ["Part of Sn 5p lies far down, among the s bands, which pull its lower mark down to −12.4 eV, and can pull its centre too, which comes out at −4.76 eV, so neither is given as a value.", "Part of As 4p lies far down, among the s bands, which pull its lower mark down to −8.0 eV, so that isn't given as a value.", "Within 1.5 eV of the Fermi level the density of states, per eV and atom and averaged over about 0.1 eV, is highest (0.55) at +0.85 eV. Within 1.5 eV of the Fermi level it is lowest (0.002) at −0.05 eV.", "The remaining notes are on the crystal's structure and ground state.", "The ground state's bands, in r²SCAN+rVV10, touch or overlap only slightly, and that functional can close a real gap."]}, "run_times": {"this_property": ["Our DFT code, r²SCAN+rVV10 single point with density of states (12 atoms, 112 k-points, 1,024-point k-mesh for the density of states): 70 s on 16 vCPUs (Intel Xeon)."]}}